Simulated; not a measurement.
{"formula": "Y2Ge2O7", "space_group": "C2/m", "property": "Seebeck coefficient against doping and temperature", "of": {"carriers": "electrons"}, "method": {"name": "Boltzmann equation at a constant relaxation time, on r²SCAN's bands with spin–orbit coupling", "program": "The DFT code and BoltzTraP2 26.3.1", "known_error": "In our only tests with gaps over 1 eV in r²SCAN, on three oxides and TiCoSb, whose gaps reach 2.2 eV, it fell short of all 14 measured coefficients, typically by a third."}, "notes": ["BoltzTraP2 interpolated the bands from 193 k-points that symmetry leaves distinct, and misses further points near the edges by about 1 meV.", "Each mass is that of one parabolic band with as many electrons and the same conductivity or Seebeck coefficient.", "The values without an axis are for grains of all orientations side by side. In so low a symmetry the axes are the conductivity's principal ones, which are found anew at each doping and temperature.", "While one sign of carrier conducts, the coefficient depends on how the relaxation time changes with energy, and not on its length. The second set of values has scattering in proportion to the density of states, which in doped crystals missed measurements by more, nearly always falling short, and sometimes had the wrong sign.", "The highest power factor is sought among the dopings of 10¹⁷ to 10²¹ per cm³ that give the coefficient the carriers' own sign, and leave the Fermi level within 0.5 eV of the gap.", "Doping only moves the Fermi level in the static crystal's bands, which is crude at 10²¹ per cm³. Phonon drag and polarons are left out, and whether the crystal can be so doped or so heated isn't calculated.", "The remaining notes are on the crystal's structure and ground state.", "The gap in r²SCAN is typically 20 to 30% too narrow, by our tests."], "caution": "Some of these results are doubtful; see the notes after them.", "structure": {"cell": {"a": 7.004, "b": 9.136, "c": 4.956, "beta": 102.1}, "sites": [["Y", "4g", 0, 0.3058, 0], ["Ge", "4i", 0.2286, 0, 0.4104], ["O", "2c", 0, 0, 0.5], ["O", "4i", 0.3972, 0, 0.7241], ["O", "8j", 0.2399, 0.1578, 0.2139]], "relaxed_in": "r²SCAN", "starting_structure": "a calculated one from the Alexandria database"}, "values": {"net_doping_per_cm3": [1e+18, 1e+19, 1e+20, 1e+21], "seebeck_coefficient_microvolt_per_K": {"300 K": [-393, -204, -64, null], "600 K": [-484, -289, -117, null], "900 K": [-538, -341, -159, null]}, "seebeck_coefficient_with_scattering_by_density_of_states_microvolt_per_K": {"300 K": [-344, -161, -40, null], "600 K": [-434, -241, -80, null], "900 K": [-486, -290, -114, null]}, "seebeck_coefficient_by_axis_microvolt_per_K": {"best conducting": {"300 K": [-393, -204, -64, null], "600 K": [-484, -288, -117, null], "900 K": [-538, -341, -159, null]}, "second": {"300 K": [-394, -204, -64, null], "600 K": [-484, -289, -118, null], "900 K": [-538, -341, -159, null]}, "third": {"300 K": [-393, -204, -64, null], "600 K": [-484, -288, -117, null], "900 K": [-537, -341, -158, null]}}, "conductivity_over_relaxation_time_1e18_per_ohm_m_s": {"300 K": [0.06, 0.6, 5.7, null], "600 K": [0.058, 0.58, 5.6, null], "900 K": [0.056, 0.56, 5.4, null]}, "conductivity_over_relaxation_time_by_axis_1e18_per_ohm_m_s": {"best conducting": {"300 K": [0.069, 0.68, 6.5, null], "600 K": [0.066, 0.66, 6.3, null], "900 K": [0.064, 0.64, 6.2, null]}, "second": {"300 K": [0.057, 0.56, 5.3, null], "600 K": [0.055, 0.54, 5.2, null], "900 K": [0.053, 0.53, 5.1, null]}, "third": {"300 K": [0.056, 0.55, 5.2, null], "600 K": [0.054, 0.54, 5.1, null], "900 K": [0.052, 0.52, 5.0, null]}}, "fermi_level_above_the_conduction_band_bottom_eV": {"300 K": [-0.05, 0.02, 0.16, null], "600 K": [-0.16, -0.04, 0.15, null], "900 K": [-0.29, -0.11, 0.12, null]}, "conductivity_mass_in_electron_masses": {"300 K": [0.47, 0.47, 0.5, null], "600 K": [0.48, 0.49, 0.51, null], "900 K": [0.5, 0.5, 0.52, null]}, "seebeck_mass_in_electron_masses": {"300 K": [0.46, 0.46, 0.47, null], "600 K": [0.46, 0.46, 0.47, null], "900 K": [0.47, 0.47, 0.48, null]}, "highest_power_factor_over_relaxation_time_1e10_W_per_m_K2_s": {"300 K": 2.8, "600 K": 7.7, "900 K": 14}, "doping_at_that_power_factor_per_cm3": {"300 K": 3e+19, "600 K": 8e+19, "900 K": 1e+20}, "seebeck_coefficient_at_that_power_factor_microvolt_per_K": {"300 K": -130, "600 K": -134, "900 K": -138}, "gap_of_these_bands_eV": 4.77}, "ground_state": {"method": "r²SCAN", "program": "dft", "energy_above_hull_meV_per_atom": 23, "magnetic_order": "none"}, "notes_on_the_results": {"notes": ["The bands have a gap of 4.77 eV, against a gap of 4.77 eV without spin–orbit coupling.", "Within 0.3 eV of their bottom, the conduction bands have minima at Γ (one valley).", "A null Seebeck coefficient at one doping is where the Fermi level would lie over 0.5 eV beyond the gap, which wasn't calculated.", "The remaining notes are on the crystal's structure and ground state.", "The crystal lies 23 meV per atom above another structure of this formula, one from the Materials Project in space group Fd-3m.", "Another structure of this formula, a measured one (COD 2016209) in space group P4_32_12, lies 14 meV per atom below the crystal."]}, "run_times": {"this_property": ["r²SCAN+SOC single point with band energies, 3 runs (11 atoms, 60 k-points): from 13 s (bands at 46 k-points) to 16 s (bands at 82 k-points) on 16 vCPUs (AMD EPYC), summing to 44 s.", "BoltzTraP2, band interpolation and Boltzmann transport (11 atoms, 9 bands, 193 irreducible k-points): 7 s on 4 vCPUs (AMD EPYC).", "BoltzTraP2, band interpolation and search for valleys (11 atoms, 9 bands, 193 irreducible k-points): 3 s on 4 vCPUs (AMD EPYC).", "Together these used 12 vCPU-minutes."]}}